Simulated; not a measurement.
{"formula": "ZnGa2VO6", "space_group": "C2/c", "property": "Bader charges", "method": {"name": "r²SCAN+U (U = 1 eV on V), with Bader's analysis of the density", "program": "our DFT code", "known_error": "In our tests on over 100 crystals, our DFT code's and VASP's mean charges of an element differed by 0.01 e in the median, and by about 0.3 e at most, in perchlorates, where our DFT code's match a calculation with all the electrons."}, "notes": ["Sites are numbered by element in the order of the structure's list, and are given only where an element's atoms differ by 0.05 e or more.", "A Bader charge is not an oxidation state: in a salt it's usually smaller, and in an alloy it also counts how the atoms share the space.", "Our own script averages the atoms' charges, and gives any maximum of the density on a bond between two like atoms of a non-metal or metalloid to those atoms.", "The remaining notes are on the crystal's structure and ground state.", "r²SCAN+U can choose the wrong magnetic order, or give one to a crystal that really has none.", "A U can give moments to a compound with one d electron that really has none, as it does the metal SrVO₃, and VO₂, whose ions really pair."], "structure": {"cell": {"a": 10.35, "b": 8.147, "c": 5.802, "beta": 111.09}, "sites": [["Zn", "4e", 0, 0.2039, 0.25], ["Ga", "8f", 0.2201, 0.089, 0.7616], ["V", "4e", 0, 0.5957, 0.25], ["O", "8f", 0.0889, 0.3925, 0.1352], ["O", "8f", 0.1434, 0.0452, 0.4294], ["O", "8f", 0.1455, 0.2975, 0.7471]], "relaxed_in": "r²SCAN+U (U = 1 eV on V)", "starting_structure": "a calculated one from the Alexandria database"}, "values": {"mean_charges_e": {"Zn": 1.36, "Ga": 1.98, "V": 2.19, "O": -1.25}, "charges_of_unlike_sites_e": {"O1": -1.28, "O2": -1.3, "O3": -1.17}, "mean_basin_volumes_Å3": {"Zn": 10.6, "Ga": 8.1, "V": 7.4, "O": 13.3}}, "ground_state": {"method": "r²SCAN+U", "program": "our DFT code", "energy_above_hull_meV_per_atom": 88, "magnetic_order": "ferromagnetic"}, "run_times": {"this_property": ["Our DFT code, r²SCAN+U single point with Bader charges (20 atoms, 240 k-points, spin-polarised): 44 s on 16 vCPUs (AMD EPYC)."]}}